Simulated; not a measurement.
{"formula": "Na2AuSb", "space_group": "Cmcm", "property": "Seebeck coefficient against doping and temperature", "of": {"carriers": "holes"}, "method": {"name": "Boltzmann equation at a constant relaxation time, on HSE06's bands with spin–orbit coupling, as our own script fitted them to its levels and r²SCAN's", "program": "The DFT code and BoltzTraP2 26.3.1", "known_error": "In our tests on 16 doped crystals with gaps under 1 eV in r²SCAN, it missed 66 measured coefficients by 20 μV/K in the median, and nine in ten by under 70."}, "notes": ["BoltzTraP2 interpolated the bands from 615 k-points that symmetry leaves distinct, and misses further points near the edges by about 1 meV.", "The undoped values hang on the gap, and the coefficient above all on the assumption that electrons and holes have the same relaxation time. At 300 K they hold only for a perfect crystal, since a real one's defects can outnumber so few carriers. At 300 K the coefficient can be tens of μV/K off, since the sums count no state over 18 kT from the Fermi level.", "Each mass is that of one parabolic band with as many holes and the same conductivity or Seebeck coefficient. Those are of the holes alone, and count the undoped crystal's own among them.", "The values without an axis are for grains of all orientations side by side.", "While one sign of carrier conducts, the coefficient depends on how the relaxation time changes with energy, and not on its length. The second set of values has scattering in proportion to the density of states, which in doped crystals missed measurements by more, nearly always falling short, and sometimes had the wrong sign.", "Doping only moves the Fermi level in the static crystal's bands, which is crude at 10²¹ per cm³. Phonon drag and polarons are left out, and whether the crystal can be so doped or so heated isn't calculated.", "The remaining notes are on the crystal's structure and ground state.", "Without spin–orbit coupling, a narrow gap in r²SCAN+rVV10 of a compound of Sb, Te, Hg or Tl can be too wide as well as too narrow.", "With spin–orbit coupling a gap in r²SCAN+rVV10 is usually too narrow, so it needn't be nearer the real one than the gap without."], "caution": "Some of these results are doubtful; see the notes after them.", "values": {"net_doping_per_cm3": [1e+18, 1e+19, 1e+20, 1e+21], "seebeck_coefficient_microvolt_per_K": {"300 K": [472, 292, 150, 45], "600 K": [542, 415, 230, 93], "900 K": [-7, 388, 289, 130]}, "seebeck_coefficient_with_scattering_by_density_of_states_microvolt_per_K": {"300 K": [334, 153, 64, -5], "600 K": [316, 289, 134, 24], "900 K": [-262, 130, 187, 53]}, "seebeck_coefficient_by_axis_microvolt_per_K": {"a": {"300 K": [403, 219, 86, 22], "600 K": [477, 334, 159, 57], "900 K": [-53, 314, 221, 94]}, "b": {"300 K": [454, 274, 156, 133], "600 K": [570, 481, 312, 194], "900 K": [36, 491, 402, 217]}, "c": {"300 K": [511, 326, 164, 34], "600 K": [553, 425, 233, 72], "900 K": [-7, 382, 278, 104]}}, "conductivity_over_relaxation_time_1e18_per_ohm_m_s": {"300 K": [0.077, 0.76, 7.3, 53], "600 K": [0.074, 0.68, 6.6, 52], "900 K": [0.38, 0.68, 5.8, 48]}, "conductivity_over_relaxation_time_by_axis_1e18_per_ohm_m_s": {"a": {"300 K": [0.074, 0.66, 3.7, 10], "600 K": [0.037, 0.34, 2.6, 9.9], "900 K": [0.14, 0.24, 1.8, 9.2]}, "b": {"300 K": [0.017, 0.16, 1.4, 20], "600 K": [0.018, 0.16, 1.6, 28], "900 K": [0.14, 0.25, 2.3, 33]}, "c": {"300 K": [0.14, 1.5, 17, 130], "600 K": [0.17, 1.5, 15, 120], "900 K": [0.85, 1.6, 13, 100]}}, "undoped_seebeck_coefficient_microvolt_per_K": {"300 K": -172, "600 K": -118, "900 K": -100}, "undoped_seebeck_coefficient_with_scattering_by_density_of_states_microvolt_per_K": {"300 K": -442, "600 K": -373, "900 K": -291}, "undoped_seebeck_coefficient_by_axis_microvolt_per_K": {"a": {"300 K": 266, "600 K": -72, "900 K": -134}, "b": {"300 K": -429, "600 K": -229, "900 K": -70}, "c": {"300 K": -274, "600 K": -111, "900 K": -99}}, "undoped_conductivity_over_relaxation_time_1e18_per_ohm_m_s": {"300 K": 4.7e-05, "600 K": 0.033, "900 K": 0.4}, "undoped_conductivity_over_relaxation_time_by_axis_1e18_per_ohm_m_s": {"a": {"300 K": 3.1e-05, "600 K": 0.015, "900 K": 0.15}, "b": {"300 K": 1.4e-05, "600 K": 0.01, "900 K": 0.15}, "c": {"300 K": 9.7e-05, "600 K": 0.073, "900 K": 0.89}}, "undoped_carriers_of_each_sign_per_cm3": {"300 K": 240000000000000.0, "600 K": 1.8e+17, "900 K": 2.3e+18}, "fermi_level_below_the_valence_band_top_eV": {"300 K": [-0.06, 0.01, 0.09, 0.28], "600 K": [-0.2, -0.08, 0.05, 0.26], "900 K": [-0.3, -0.2, -0.01, 0.23]}, "conductivity_mass_in_electron_masses": {"300 K": [0.36, 0.37, 0.39, 0.53], "600 K": [0.41, 0.41, 0.43, 0.55], "900 K": [0.47, 0.47, 0.49, 0.58]}, "seebeck_mass_in_electron_masses": {"300 K": [0.85, 0.95, 1.3, 1.5], "600 K": [1.2, 1.3, 1.3, 1.7], "900 K": [1.4, 1.4, 1.5, 1.7]}, "highest_power_factor_over_relaxation_time_1e10_W_per_m_K2_s": {"300 K": 17, "600 K": 45, "900 K": 81}, "doping_at_that_power_factor_per_cm3": {"300 K": 1e+20, "600 K": 1e+21, "900 K": 1e+21}, "seebeck_coefficient_at_that_power_factor_microvolt_per_K": {"300 K": 127, "600 K": 93, "900 K": 130}, "with_a_coefficient_of_at_least_100_microvolt_per_K": {"highest_power_factor_over_relaxation_time_1e10_W_per_m_K2_s": {"600 K": 44}, "doping_at_that_power_factor_per_cm3": {"600 K": 8e+20}, "seebeck_coefficient_at_that_power_factor_microvolt_per_K": {"600 K": 101}}, "gap_of_these_bands_eV": 0.53}, "structure": {"cell": {"a": 9.181, "b": 7.519, "c": 5.82}, "sites": [["Na", "8g", 0.1784, 0.3365, 0.25], ["Au", "4a", 0, 0, 0], ["Sb", "4c", 0, 0.7019, 0.25]], "relaxed_in": "r²SCAN+rVV10", "starting_structure": "a measured one from the Crystallography Open Database"}, "ground_state": {"method": "r²SCAN+rVV10", "program": "dft", "energy_above_hull_meV_per_atom": 0, "magnetic_order": "none"}, "notes_on_the_results": {"notes": ["The bands are r²SCAN's, corrected by a fit to HSE06's own levels at 38 k-points. Near the edges the fit misses a point that is left out of it by about 5 meV, on average.", "The bands have a gap of 0.53 eV, against a gap of 0.38 eV in r²SCAN with spin–orbit coupling. HSE06 was made self-consistent on a thin k-mesh, which can widen a narrow gap by about 0.05 eV.", "Within 0.3 eV of their top, the valence bands have maxima at the zone-boundary point k = (1, 0, 0) (one valley), at a point near k = (0.01, 0.57, 0) (2 valleys, 0.07 eV lower) and at the zone-boundary point k = (0.5, 0.5, 0.5) (2 valleys, 0.30 eV lower). Here k is in the reciprocal axes of the conventional cell. Valleys with a barrier of under 15 meV between them count as one.", "The undoped crystal's own electrons and holes change the coefficient by 10 μV/K or more up to 10¹⁸ per cm³ at 600 K and up to 10¹⁹ at 900 K, and the second set's often at heavier doping and lower temperature too. Those values, of which some even have their sign reversed, hang on the gap, and on giving electrons and holes the same relaxation time.", "The highest power factor is sought among the dopings of 10¹⁷ to 10²¹ per cm³ that give the coefficient the carriers' own sign, and leave the Fermi level within 0.5 eV of the gap. At 600 and 900 K it is still rising at one of those limits. At 600 K its coefficient is under 100 μV/K in size, so the carriers' own conduction of heat would leave a poor thermoelectric."]}, "run_times": {"this_property": ["r²SCAN single point, 2 runs (8 atoms): 9 s (48 k-points) and 17 s (192 k-points) on 4 vCPUs (Intel Xeon).", "r²SCAN single point with band energies, 2 runs (8 atoms, 120 k-points): 19 s (bands at 64 k-points) and 23 s (bands at 118 k-points) on 4 vCPUs (AMD EPYC).", "r²SCAN+SOC single point with band energies, 9 runs (8 atoms, 96 k-points): from 7 s (bands at 8 k-points) to 29 s (bands at 81 k-points) on 16 vCPUs (Intel Xeon), summing to 2.9 min.", "Gaussian-process model of a hybrid's correction to the bands, 3 runs: 2 s each on 4 vCPUs (Intel Xeon), summing to 6 s.", "HSE06+SOC single point with band energies, 2 runs (8 atoms, 3×3×3 k-mesh, light settings): 56 s (bands at 12 k-points) and 78 s (bands at 18 k-points) on 16 vCPUs (Intel Xeon).", "BoltzTraP2, band interpolation and Boltzmann transport (8 atoms, 6 bands, 615 irreducible k-points): 16 s on 4 vCPUs (Intel Xeon).", "BoltzTraP2, band interpolation and search for valleys (8 atoms, 6 bands, 615 irreducible k-points): 15 s on 4 vCPUs (Intel Xeon).", "Together these used 89 vCPU-minutes."]}}